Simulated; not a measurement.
{"formula": "La2PdZn", "space_group": "P2_1/m", "property": "plasma frequency and Fermi velocity", "method": {"name": "r²SCAN", "program": "The DFT code and BoltzTraP2 26.3.1", "known_error": "In our tests on 28 metals, its plasma frequencies missed the measured ones by 13% in the median and were mostly too high, most of all in the magnets Fe and FeSn, at 1.7 and 2.6 times the measured."}, "notes": ["BoltzTraP2 interpolated the bands from 1948 irreducible k-points. The sums over the Fermi surface are at 300 K, without spin–orbit coupling. The plasma frequency is Drude's, unscreened. All electrons are taken to have one mean free path λ, which isn't calculated. Correlations that make electrons heavier are left out."], "caution": "The crystal's structure or ground state is in some doubt; see the notes after the results.", "structure": {"cell": {"a": 6.096, "b": 4.718, "c": 8.002, "beta": 112.09}, "sites": [["La", "2e", 0.1843, 0.25, 0.4229], ["La", "2e", 0.7152, 0.25, 0.9295], ["Pd", "2e", 0.1726, 0.25, 0.7877], ["Zn", "2e", 0.6272, 0.25, 0.2886]], "relaxed_in": "r²SCAN", "starting_structure": "a calculated one from the Alexandria database"}, "values": {"plasma_frequency_eV": 2.85, "rms_fermi_velocity_1e5_m_per_s": 3.13, "resistivity_times_mean_free_path_1e-16_ohm_m2": 20.8, "lowest_plasma_frequency_eV": 2.52, "highest_plasma_frequency_eV": 3.12, "resistivity_times_mean_free_path_along_best_axis_1e-16_ohm_m2": 17.7, "resistivity_times_mean_free_path_along_worst_axis_1e-16_ohm_m2": 25.0}, "ground_state": {"method": "r²SCAN", "program": "dft", "energy_above_hull_meV_per_atom": 29, "magnetic_order": "none"}, "notes_on_the_results": {"notes": ["The plasma frequency is 3.12 eV at 9° from a, 2.87 along b and 2.52 at 9° from the normal to the ab plane, with a root mean square of 2.85. On their own k-mesh, these sums have 0.84 states per eV and atom at the Fermi level.", "The resistivity times λ is 17.7 × 10⁻¹⁶ Ω m² at 7° from a, 20.9 along b and 25.0 at 7° from the normal to the ab plane, with a harmonic mean of 20.8.", "The remaining notes are on the crystal's structure and ground state.", "Learned potentials relaxed some other structures of this formula and put them higher, and DFT didn't calculate them, so one may still be lower."]}, "run_times": {"this_property": ["r²SCAN single point with band energies, 8 runs (8 atoms, 210 k-points): from 12 s (bands at 104 k-points) to 30 s (bands at 974 k-points) on 16 vCPUs (AMD EPYC), summing to 3.1 min.", "BoltzTraP2, band interpolation and Boltzmann transport, 4 runs (8 atoms, 7 bands): from 3 s (104 irreducible k-points) to 24 s (1,948 irreducible k-points) on 4 vCPUs (AMD EPYC), summing to 37 s.", "Together these used 52 vCPU-minutes."]}}